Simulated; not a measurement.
{"formula": "K5Li2NdF10", "space_group": "Pnma", "property": "band gap", "method": {"name": "HSE06, without phonons or spin–orbit coupling", "program": "our DFT code"}, "notes": ["Real 4f levels can lie within the gap, and absorb light below it.", "The remaining notes are on the crystal's structure and ground state.", "Nd is calculated as trivalent, with its 4f electrons held in the core, so their moment and levels are left out. Its PAW file is pslibrary's, regenerated with an added f projector that was set by agreement with VASP."], "structure": {"cell": {"a": 20.467, "b": 7.755, "c": 6.868}, "sites": [["K", "4c", 0.139, 0.25, 0.0611], ["K", "8d", 0.0433, 0.5214, 0.7472], ["K", "8d", 0.217, 0.0263, 0.5733], ["Li", "4c", 0.0777, 0.25, 0.4697], ["Li", "4c", 0.326, 0.25, 0.34], ["Nd", "4c", 0.3927, 0.25, 0.7602], ["F", "4c", 0.1263, 0.25, 0.687], ["F", "4c", 0.2397, 0.25, 0.2911], ["F", "4c", 0.2795, 0.25, 0.8082], ["F", "4c", 0.3686, 0.25, 0.106], ["F", "4c", 0.4819, 0.25, 0.5406], ["F", "4c", 0.4914, 0.25, 0.9538], ["F", "8d", 0.09, 0.0418, 0.3435], ["F", "8d", 0.148, 0.5744, 0.9945]], "relaxed_in": "r²SCAN", "starting_structure": "a measured one from the Crystallography Open Database"}, "values": {"band_gap_eV": 8.83, "gap_type": "direct", "valence_top_at": "Γ", "conduction_bottom_at": "Γ", "least_direct_gap_eV": 8.83}, "ground_state": {"method": "r²SCAN", "program": "our DFT code", "energy_above_hull_meV_per_atom": 0, "band_gap_eV": 7.51, "magnetic_order_without_4f_moments": "none"}, "notes_on_the_results": {"on_the_method": {"known_error": "In our tests on 19 halides to which it gave over 6 eV, HSE06 was 2 eV narrower than the measured gap on average."}}, "run_times": {"this_property": ["Our DFT code, HSE06 single point with band energies (72 atoms, 9 k-points, bands at 8 k-points): 21 min on 32 vCPUs (Intel Xeon)."]}}